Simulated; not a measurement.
{"formula": "Ca5Ge3O", "space_group": "I4/mcm", "property": "orbital make-up of the electronic states", "method": {"name": "r²SCAN, with Löwdin's projections of the states", "program": "our DFT code", "known_error": "In our tests on 61 crystals, our DFT code and VASP agreed within 0.05 eV on a centre and 1 point on a share nine times in ten, but another choice of orbitals often changes a share by 10 to 60% of itself, and typically moves a centre by 0.1 eV, or by 0.3 for an early metal's d and 0.7 for a metal's p."}, "notes": ["Our DFT code projects the states on free atoms' orbitals, made orthogonal by Löwdin's method, and our own script averages over energy, so counts and shares are approximate.", "A shell's centre is the mean energy of the middle 80% of its filled states, over all its element's atoms, and its marks are the means around their 10% and 90% points. Its count includes its share of the bonds, so a formally empty shell has one too.", "What a shell has below the lowest energy that is counted, as in the 2s bands of N, O and F, is left out, so its count can be short.", "Energies are from the Fermi level, and states are counted down to −12 eV, or −17 for Ge 4s. A shell may have gaps between its marks, so its centre is a mean and needn't be a level. Weight in a distant band can pull a mark far out, and the centre too.", "Densities of states are of both spins, and are converged to about 5%, except beside narrow peaks and in dips. Those at the Fermi level are averaged over about 0.1 eV, so beside a steep edge they take in its tail.", "The rest of the states lies in shells that aren't named, such as most elements' outer s, or in no orbital, as between the atoms. Most metals' empty p shells aren't projected on, so their neighbours' counts and shares take in part of that weight.", "The empty d shell of Ca is projected on for the shares, and not for the counts.", "The d shell of Ca is wide enough to take in part of the neighbours' states, so its weight at the Fermi level can be too high."], "caution": "The crystal's structure or ground state is in some doubt; see the notes after the results.", "values": {"filled_shells": {"Ge 4s": {"electrons_per_atom": 1.7, "centre_eV": -7.51, "lower_mark_eV": -9.4, "upper_mark_eV": -5.3}, "Ge 4p": {"electrons_per_atom": 3.9, "centre_eV": -1.22, "lower_mark_eV": -3.2, "upper_mark_eV": -0.3}, "O 2p": {"electrons_per_atom": 5.4, "centre_eV": -3.49, "lower_mark_eV": -3.6, "upper_mark_eV": -2.8}}, "states_at_the_fermi_level_per_eV_per_atom": 0.1, "mean_states_per_eV_per_atom_in_ranges_from_the_fermi_level": {"−1.5 to 0 eV": 0.67, "−0.3 to 0 eV": 0.57, "0 to 0.3 eV": 0.2, "0 to 1.5 eV": 0.15}, "shares_at_the_fermi_level_percent": {"Ge 4p": 65, "Ca 3d": 29, "O 2p": 1, "the rest": 5}, "states_at_the_fermi_level_per_eV_per_atom_of_its_element": {"Ca 3d": 0.053, "Ge 4s": 0.001, "Ge 4p": 0.2, "O 2p": 0.006}}, "structure": {"cell": {"a": 7.753, "c": 14.647}, "sites": [["Ca", "4c", 0, 0, 0], ["Ca", "16l", 0.1572, 0.6572, 0.1579], ["Ge", "4a", 0, 0, 0.25], ["Ge", "8h", 0.387, 0.887, 0], ["O", "4b", 0, 0.5, 0.25]], "relaxed_in": "r²SCAN", "starting_structure": "a calculated one from the Alexandria database"}, "ground_state": {"method": "r²SCAN", "program": "our DFT code", "energy_above_hull_meV_per_atom": 99, "magnetic_order": "antiferromagnetic"}, "notes_on_the_results": {"notes": ["Within 1.5 eV of the Fermi level the density of states, per eV and atom and averaged over about 0.1 eV, is highest (1.13) at −0.45 eV. It stays above half of that from −1.08 to −0.12 eV. Unaveraged, it is under 0.002, as in a gap or a very light band, from about +0.57 to +1.63 eV.", "The remaining notes are on the crystal's structure and ground state.", "Only some starts reach its moments, and DFT often gives such a metal moments that the real one lacks, so this one's may not be real."]}, "run_times": {"this_property": ["Our DFT code, r²SCAN single point with density of states, 2 runs (36 atoms, 75 k-points, 405-point k-mesh for the density of states, spin-polarised): 79 s to 2.0 min each on 16 vCPUs (AMD EPYC).", "Of these, the runs added for the analysis of the shells (methods run: r²SCAN) used 33 vCPU-minutes.", "Of these, the runs added for the analysis of the Fermi level (methods run: r²SCAN) used 21 vCPU-minutes.", "A calculation may also rest on runs that weren't added for it."]}}